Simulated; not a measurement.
{"formula": "KAuCl3", "space_group": "P2_1/c", "property": "electric field gradients and quadrupole couplings", "method": {"name": "r²SCAN+rVV10", "program": "our DFT code", "known_error": "These runs use's own PAW data, which differ from the ground state's."}, "notes": ["The gradients are for atoms at rest. Vzz is the tensor's principal value of largest size. A coupling is the size of eQVzz/h, for the isotope's tabulated quadrupole moment Q (Stone, IAEA, INDC(NDS)-0833, 2021). A site's number counts its element's sites in the structure's order.", "Spin–orbit coupling is left out, which can move the gradients at and beside Au. In our tests it moved some heavy elements' by next to nothing, and Bi's in Bi₂Se₃ by over half."], "caution": "Some of these results are doubtful; see the notes after them.", "values": {"sites": {"K": {"Vzz_1e21_V_per_m2": -0.39, "asymmetry": 0.74, "isotope": "39K", "quadrupole_coupling_size_MHz": 0.569, "highest_NQR_line_MHz": 0.309}, "Au1": {"Vzz_1e21_V_per_m2": -33.6, "asymmetry": 0.19, "Vzz_axis": "towards a neighbouring Cl", "isotope": "197Au", "quadrupole_coupling_size_MHz": 445, "highest_NQR_line_MHz": 224}, "Au2": {"Vzz_1e21_V_per_m2": -4.07, "asymmetry": 0.85, "Vzz_axis": "at 15° to its shortest bond (to Cl)", "isotope": "197Au", "quadrupole_coupling_size_MHz": 53.9, "highest_NQR_line_MHz": 30.0}, "Cl1": {"Vzz_1e21_V_per_m2": 25.2, "asymmetry": 0.04, "isotope": "35Cl", "quadrupole_coupling_size_MHz": 49.9, "highest_NQR_line_MHz": 24.9}, "Cl2": {"Vzz_1e21_V_per_m2": 18.4, "asymmetry": 0.03, "isotope": "35Cl", "quadrupole_coupling_size_MHz": 36.4, "highest_NQR_line_MHz": 18.2}, "Cl3": {"Vzz_1e21_V_per_m2": 27.4, "asymmetry": 0.08, "isotope": "35Cl", "quadrupole_coupling_size_MHz": 54.1, "highest_NQR_line_MHz": 27.1}}}, "structure": {"cell": {"a": 6.353, "b": 8.32, "c": 11.927, "beta": 121.58}, "sites": [["K", "4e", 0.2015, 0.1201, 0.7524], ["Au", "2a", 0, 0, 0], ["Au", "2d", 0.5, 0, 0.5], ["Cl", "4e", 0.1631, 0.1537, 0.463], ["Cl", "4e", 0.2592, 0.6506, 0.4601], ["Cl", "4e", 0.337, 0.5071, 0.7715]], "relaxed_in": "r²SCAN+rVV10", "starting_structure": "a calculated one from the Open Quantum Materials Database"}, "ground_state": {"method": "r²SCAN+rVV10", "program": "our DFT code", "energy_above_hull_meV_per_atom": 2, "magnetic_order": "none"}, "notes_on_the_results": {"notes": ["By Löwdin's projections in our DFT code, Au1's d orbitals hold 9.60 electrons, and dxy + dx²−y² − (dxz + dyz)/2 − dz² is +0.26, with z along the axis of Vzz; Au2's d orbitals hold 9.33 electrons, and dxy + dx²−y² − (dxz + dyz)/2 − dz² is +0.21, with z along the axis of Vzz. These counts move charge from anions to cations, so they compare only between sites with like neighbours, and to about 0.03 electron. A positive imbalance makes Vzz more positive, but uneven p orbitals, which aren't counted, often outweigh it.", "The gradient at Au1 and Au2 is less sure than the known error says. Those of linear gold(I) were 11 to 38% too small, and those of square-planar gold(III) up to 1.9 mm/s off, most of all where the measured one is near zero.", "Where the asymmetry is near 1, Vzz's sign and axis say little.", "The remaining notes are on the crystal's structure and ground state.", "Only estimates put some other structures of this formula higher, so one may still be lower. They rest partly on a stored DFT result in VASP's r²SCAN, shifted by a fit to the scale of our DFT code's r²SCAN+rVV10, and partly on structures that a learned potential relaxed, and DFT didn't.", "In our tests on compounds of Rh, Ir, Pd, Pt or Au with oxygen or a halogen, so narrow a gap in r²SCAN+rVV10 was typically 45 to 65% narrower than HSE06's, which may itself be too wide."]}, "run_times": {"this_property": ["Our DFT code, r²SCAN+rVV10 single point with electric field gradients (20 atoms, 72 k-points): 42 s on 4 vCPUs (Intel Xeon).", "Our DFT code, r²SCAN+rVV10 single point (20 atoms, 72 k-points): 20 s on 16 vCPUs (Intel Xeon).", "Together these used 8.1 vCPU-minutes."]}}